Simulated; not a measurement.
{"formula": "Cs2SeBr2Cl4", "space_group": "I4/mmm", "property": "relaxed structure and formation energy", "method": {"name": "r²SCAN+rVV10", "program": "dft"}, "notes": ["A learned potential took the relaxation's first steps, and DFT finished it. No distortion of lower symmetry was looked for, except any that an order of spins or orbitals brings, so the crystal may be unstable against one.", "The hull is built from a list of measured and predicted phases of these elements, in the same method. Most of those were relaxed by a learned potential and then loosely by DFT, which in a few left the potential's cell as it was.", "The formation energy is relative to bcc Cs, trigonal Se, solid Br₂ and Cl₂ molecules.", "Our list of phases has no other structure of this formula, so none was compared.", "The gap of a halide in r²SCAN+rVV10 is typically 25 to 35% too narrow, by our tests."], "structure": {"cell": {"a": 7.443, "c": 10.077}, "sites": [["Cs", "4d", 0, 0.5, 0.25], ["Se", "2a", 0, 0, 0], ["Br", "4e", 0, 0, 0.2564], ["Cl", "8h", 0.2303, 0.2303, 0]], "relaxed_in": "r²SCAN+rVV10", "before_relaxation": {"source": "a calculated one from the Alexandria database", "space_group": "I4/mmm", "cell": {"a": 7.735, "c": 10.567}, "sites": [["Cs", "4d", 0, 0.5, 0.25], ["Se", "2a", 0, 0, 0], ["Br", "4e", 0, 0, 0.2468], ["Cl", "8h", 0.2231, 0.2231, 0]]}}, "values": {"formation_energy_eV_per_atom": -1.334, "energy_above_hull_meV_per_atom": 3, "cohesive_energy_eV_per_atom": 2.72, "band_gap_eV": 2.23, "gap_is_direct": false, "least_direct_gap_eV": 2.59, "density_g_per_cm3": 3.85, "volume_Å3_per_atom": 31.01, "magnetic_order": "none", "dimensions_of_bonding": 3, "is_polar": false, "nearest_neighbours_Å": {"Se–Cl": 2.42, "Se–Br": 2.58, "Cs–Cl": 3.65}, "neighbours": {"Cs": "8 Cl at 3.65 Å and 4 Br at 3.72 Å [CsCl₈Br₄ cuboctahedron]", "Se": "4 Cl at 2.42 Å and 2 Br at 2.58 Å [SeCl₄Br₂ octahedron]", "Br": "1 Se at 2.58 Å and 4 Cs at 3.72 Å", "Cl": "1 Se at 2.42 Å and 4 Cs at 3.65 Å"}, "lowest_mixture_of_other_formulas": [{"formula": "Cs2SeCl6", "space_group": "Fm-3m", "share_of_atoms": 0.667, "formation_energy_eV_per_atom": -1.451, "structure_is_from": "the Materials Project"}, {"formula": "Cs2SeBr6", "space_group": "Fm-3m", "share_of_atoms": 0.333, "formation_energy_eV_per_atom": -1.111, "structure_is_by_analogy": true}], "energy_above_that_mixture_meV_per_atom": 3}, "notes_on_the_results": {"notes": ["The relaxed crystal is itself among the listed phases, one from Alexandria.", "No moments survive from a start with parallel spins.", "The band gap is indirect, from the zone-boundary point k = (0, 0, 1) to the zone-boundary point k = (0.5, 0, 0.5). The least direct gap lies at the zone-boundary point k = (0.5, 0, 0.5). Here k is in the reciprocal axes of the conventional cell."], "on_the_method": {"known_error": "On compounds with a large volume per atom in our tests, it missed measured formation enthalpies by 0.06 eV per atom and volumes by 1.7% on average. Its competing phases and elements may have used any of our builds. Put on one zero, their energies agreed within 0.13 meV per atom in nine of ten, but about one magnetic run in fifty ended in another state."}}, "run_times": {"relaxation_and_ground_state": ["The learned potential PET-MAD, first guess at the structure, which DFT may not use (9 atoms): 13 s on 4 vCPUs (Intel Xeon).", "r²SCAN+rVV10 single point, 2 runs (9 atoms): 7 s (5×5×5 k-mesh) and 9 s (3×3×3 k-mesh, spin-polarised) on 4 vCPUs.", "r²SCAN+rVV10 relaxation (9 atoms, 3×3×3 k-mesh, 6 steps): 12 s on 4 vCPUs (AMD EPYC).", "r²SCAN+rVV10 single point with band energies, 2 runs (9 atoms, 45 k-points): 8 s (bands at 39 k-points) and 10 s (bands at 19 k-points) on 4 vCPUs (AMD EPYC).", "Together these used 3.9 vCPU-minutes."]}}